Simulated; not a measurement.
{"formula": "Al7BN8", "space_group": "Cm", "property": "a dopant's or impurity's charge states, levels and formation energy", "of": {"defect": "Li on Al's site", "site": ["Al", "4b", 0.3422, 0.2447, 0.1726]}, "series": ["Guests on Al's site in Al7BN8 (Cm)", "Li on Al's site in different crystals"], "results": {"r²SCAN": {"method": {"name": "r²SCAN supercell at one k-point, searched from several starting structures in PBEsol, corrected for its size, and set against HSE06's band edges, with the energies of the states that are stable or nearly so from a larger supercell of 240 atoms", "program": "VASP 6.6.1 for the supercells and the alignment of the band edges, and our DFT code for the host's permittivities, gap in HSE06 and competing phases, with our own scripts for the search, the relaxations and the size correction", "known_error": "As it's run here, against 16 measured levels of s and p elements on a site (12 in Si or Ge), this method was 0.09 eV off on average, or 7% of the gap (34% at worst), where guessing mid-gap is 31% off. That passed our mark. It gave no value for 2 more. The tests of the method as it's run here weren't blind: the calculation, and our rules for which values count, were refined after results on those cases had been seen, though nothing was fitted to them. Localised holes have come out as much as 0.8 eV too deep, which for Zn in Ga₂O₃ was 108% of the measured depth. Formation energies were checked only for 8 interstitial 3d metals in Si, and were 0.43 eV (16%) from measured ones on average, and mostly too low.", "formation_energies": "They are VASP's, all lowered by 0.07 eV, which is our DFT code's difference from it on single points at a charge of −2, each with its own elements. That is because VASP's PAW files here are lighter."}, "values": {"host_band_gap_in_HSE06_eV": 5.08, "stable_charges": null, "transition_levels": [{"charges": "+4/+3", "above_valence_band_eV": null, "below_conduction_band_eV": null}, {"charges": "+3/+2", "above_valence_band_eV": null, "below_conduction_band_eV": null}, {"charges": "+2/+1", "above_valence_band_eV": null, "below_conduction_band_eV": null}, {"charges": "+1/0", "above_valence_band_eV": null, "below_conduction_band_eV": null}, {"charges": "0/-1", "above_valence_band_eV": null, "below_conduction_band_eV": null}, {"charges": "-1/-2", "rests_on": "the carrier's orbital in the distorted cell without it, which avoids self-interaction", "above_valence_band_eV": 1.95, "below_conduction_band_eV": 3.14, "kind": "hole localised at the defect"}], "formation_energy_with_fermi_level_at_valence_band_top_eV": {"+4": 1.16, "+3": null, "+2": null, "+1": 1.44, "0": null, "-1": 4.99, "-2": 6.93}, "formation_energy_with_fermi_level_in_mid_gap_eV": 1.85, "growth_for_these_energies": {"favours_the_defect": "most", "chemical_potentials_from_elements_at_0_K_eV": {"Li": -0.66, "Al": -2.23}, "in_equilibrium_with": ["the phases into which the crystal would decompose, in its place", "N₂ gas at 1000 K and 1 bar", "solid Li₃BN₂ from the Materials Project", "solid BN from the Materials Project", "solid AlN from the Materials Project"]}, "unpaired_electrons": {"+4": 0, "+1": 1, "0": 0, "-1": 1, "-2": 0}}, "bader_charges": {"method": "Bader's partition of r²SCAN's density in our DFT code, on VASP's structures and spins, in units of e. They are usually much smaller than formal charges.", "by_the_cell's_charge": {"+4": {"guest": 0.86, "atom_that_it_replaces": 2.5, "nearest_neighbours": [{"element": "Al", "count": 2, "mean_charge": 2.49, "in_the_perfect_crystal": 2.5}, {"element": "B", "count": 1, "mean_charge": 2.25, "in_the_perfect_crystal": 2.16}, {"element": "N", "count": 5, "mean_charge": -1.51, "in_the_perfect_crystal": -2.45}]}, "+1": {"guest": 0.87, "atom_that_it_replaces": 2.5, "nearest_neighbours": [{"element": "N", "count": 4, "mean_charge": -1.87, "in_the_perfect_crystal": -2.45}]}, "−2": {"guest": 0.87, "atom_that_it_replaces": 2.5, "nearest_neighbours": [{"element": "N", "count": 4, "mean_charge": -2.43, "in_the_perfect_crystal": -2.45}]}}}, "second_code": {"method": "Our DFT code repeated the stable states in r²SCAN as single points on VASP's structures and spins, with its own PAW files and its own energies of the elements. It then searched each for a lower electronic state, with the spin free and the atoms held. The structures, the band edges, any change in a larger supercell and any hydrogen-like estimate are taken from the first calculation, so those aren't checked. For a localised carrier only the closed shell at its structure was repeated, since its energy is taken from that.", "levels_above_valence_band": {"(−1/−2)": {"VASP_eV": 1.95, "dft_eV": 1.93, "difference_as_percent_of_the_gap": -0.3}}, "formation_energy_from_the_elements_in_mid_gap": {"VASP_eV": 3.49, "dft_eV": 3.42, "difference_as_percent": -2.0}, "search_by_charge": {"+4": "It found no state more than 0.05 eV lower.", "+1": "It found no state more than 0.05 eV lower.", "−2": "It found no state more than 0.05 eV lower."}}}, "HSE06": {"method": {"name": "HSE06 supercell at one k-point, with the atoms relaxed from where r²SCAN left them after a search in PBEsol, and corrected for its size, with r²SCAN's changes of energy in a larger supercell of 240 atoms", "program": "Our DFT code, after the semilocal runs in VASP 6.6.1, with our own scripts for the search, the relaxations and the size correction", "known_error": "As it's run here, against 18 measured levels of s and p elements on a site (13 in Si or Ge), this method was 0.08 eV off on average, or 9% of the gap (36% at worst), and mostly too high, where guessing mid-gap is 32% off. That passed our mark. The tests of the method as it's run here weren't blind: the calculation, and our rules for which values count, were refined after results on those cases had been seen, though nothing was fitted to them. It usually binds a localised hole less deeply than the study in r²SCAN does."}, "values": {"host_band_gap_eV": 5.04, "stable_charges": null, "transition_levels": [{"charges": "+2/+1", "above_valence_band_eV": 0.82, "below_conduction_band_eV": 4.23}, {"charges": "+1/-2", "above_valence_band_eV": null, "below_conduction_band_eV": null}]}}, "DD-RSH-CAM": {"method": {"name": "DD-RSH-CAM supercell at one k-point, with the atoms relaxed from where r²SCAN left them after a search in PBEsol, and corrected for its size, with r²SCAN's changes of energy in a larger supercell of 240 atoms", "program": "Our DFT code, after the semilocal runs in VASP 6.6.1, with our own scripts for the search, the relaxations and the size correction", "known_error": "As it's run here, against 16 measured levels of s and p elements on a site (13 in Si or Ge), this method was 0.10 eV off on average, or 10% of the gap (42% at worst), and mostly too high, where guessing mid-gap is 31% off. That passed our mark. It gave no value for 2 more. The tests of the method as it's run here weren't blind: the calculation, and our rules for which values count, were refined after results on those cases had been seen, though nothing was fitted to them. Localised holes have come out over 1 eV too deep, which for Li in MgO is over 150% of the measured depth."}, "values": {"host_band_gap_eV": 5.89, "stable_charges": null, "transition_levels": [{"charges": "+4/+2", "above_valence_band_eV": null, "below_conduction_band_eV": null}, {"charges": "+2/+1", "above_valence_band_eV": 1.37, "below_conduction_band_eV": 4.53}, {"charges": "+1/-2", "above_valence_band_eV": null, "below_conduction_band_eV": null}]}}}, "agreement": "This defect has no settled list of stable charges in r²SCAN, HSE06 or DD-RSH-CAM, so the functionals aren't compared on those, or on whether it has donor or acceptor levels. The one level that can be compared is (+2/+1): HSE06 and DD-RSH-CAM put it 16% and 23% of the way up their gaps, and differ by 7% of the gap. Levels that aren't settled in r²SCAN, HSE06 and DD-RSH-CAM are left out of this comparison, and may differ more. These results aren't independent: the hybrids start from r²SCAN's structures and spins, or from each other's, and try no other charge, and r²SCAN takes HSE06's band edges.", "formation_energy_from_the_elements_in_mid_gap": {"about": "The guest comes from its element at 0 K, and any atom that it replaces returns to its own, so no compound limits their chemical potentials. The Fermi level is in the middle of HSE06's gap, and each method has its own lowest charge there. The elements have r²SCAN's structures and magnetic orders in each method, but for weak moments and moves worth under 0.05 eV, and any change that r²SCAN found in a larger supercell is added in each. Unless it's noted otherwise, the r²SCAN and rev-vdW-DF2 values are VASP's, shifted by our DFT code's difference from it on single points in r²SCAN. The HSE06 value comes from the same code and supercells as its levels, with no dispersion forces. The rev-vdW-DF2 value comes from single points in VASP on r²SCAN's structures and spins, at each charge within 0.5 eV of the lowest in r²SCAN. HSE06's and rev-vdW-DF2's formation energies haven't been checked against measurements.", "r²SCAN": {"program": "VASP, shifted towards our DFT code", "charge": -2, "energy_eV": 3.42}, "HSE06": {"no_value": "It isn't settled in this method."}, "rev-vdW-DF2": {"program": "VASP, shifted towards our DFT code", "charge": -2, "energy_eV": 3.28}, "agreement": {"on_the_sign": "they agree", "spread_eV": 0.14, "spread_as_percent_of_the_mean_size": 4}}, "explaining_quantities": {"about": "These are for the first supercell, and the charges that came out stable, except those whose energy is only an estimate. Each functional relaxes from the last one's structure, and stops once it's predicted to gain under 8 meV more (16 in r²SCAN, after its first step), so distances may be a few hundredths of an Å off its own minimum, or still the last one's. One k-point can split bonds that should be equal, by as much as 6% for a soft centre in a narrow gap, and so a splitting of that size doesn't show a real distortion. A guest's move off its site may be false too. Orbitals are Kohn–Sham ones at the supercell's one k-point, which misses the band edges, and count from that functional's own valence-band top with no correction for the cell's charge, so they aren't transition levels. The nearest atoms needn't all be bonded.", "host_band_edges_on_r²SCAN's_structure_with_the_mean_potentials_aligned": {"r²SCAN": {"valence_band_top_eV": 0.0, "conduction_band_bottom_eV": 4.35}, "HSE06": {"valence_band_top_eV": -0.65, "conduction_band_bottom_eV": 4.43}}, "host_static_permittivity_in_r²SCAN_principal_values": [8.9, 9.5, 9.6], "r²SCAN": {"moments_and_shares": "within VASP's atomic spheres", "nearest_atoms_of_the_replaced_atom_Å": {"N": [1.85, 1.88, 1.93, 1.93]}, "by_charge": {"+4": {"is_settled": false, "nearest_atoms_Å": {"N": [1.95, 1.97, 2.01, 2.07, 2.14], "Al": [2.29, 2.37], "B": [2.35]}, "guest_off_its_site_Å": 1.46, "largest_move_of_a_host_atom_Å": 1.72, "the_cell's_moment_μB": 0, "highest_filled_orbital": {"eV": -0.15, "percent_on_the_guest": 2}, "lowest_empty_orbital": {"eV": 1.86, "percent_on_the_guest": 0}}, "+1": {"is_settled": false, "nearest_atoms_Å": {"N": [1.85, 1.91, 1.96, 1.98]}, "guest_off_its_site_Å": 0.25, "largest_move_of_a_host_atom_Å": 1.16, "the_cell's_moment_μB": 1, "moment_on_the_guest_μB": 0.01, "highest_filled_orbital": {"eV": 0.62, "percent_on_the_guest": 3}, "lowest_empty_orbital": {"eV": 2.21, "percent_on_the_guest": 4}}, "-1": {"is_settled": false, "nearest_atoms_Å": {"N": [1.9, 1.96, 2.02, 2.28]}, "guest_off_its_site_Å": 0.08, "largest_move_of_a_host_atom_Å": 0.56, "percent_of_the_trapped_carrier_on_the_guest": 4}, "-2": {"is_settled": false, "nearest_atoms_Å": {"N": [1.94, 2.01, 2.05, 2.12]}, "guest_off_its_site_Å": 0.09, "largest_move_of_a_host_atom_Å": 0.56, "the_cell's_moment_μB": 0, "highest_filled_orbital": {"eV": 0.55, "percent_on_the_guest": 2}, "lowest_empty_orbital": {"eV": 5.07, "percent_on_the_guest": 0}}}}, "HSE06": {"moments_and_shares": "Hirshfeld's and Voronoi's, in our DFT code", "nearest_atoms_of_the_replaced_atom_Å": {"N": [1.85, 1.88, 1.93, 1.93]}, "by_charge": {"+2": {"is_settled": false, "nearest_atoms_Å": {"N": [1.82, 1.88, 2.07, 2.15]}, "guest_off_its_site_Å": 0.31, "largest_move_of_a_host_atom_Å": 1.28, "the_cell's_moment_μB": 0, "highest_filled_orbital": {"eV": -0.02, "percent_on_the_guest": 5}, "lowest_empty_orbital": {"eV": 2.24, "percent_on_the_guest": 5}}, "+1": {"is_settled": false, "nearest_atoms_Å": {"N": [1.85, 1.91, 1.96, 1.98]}, "guest_off_its_site_Å": 0.25, "largest_move_of_a_host_atom_Å": 1.17, "the_cell's_moment_μB": 1, "moment_on_the_guest_μB": 0.03, "highest_filled_orbital": {"eV": 0.57, "percent_on_the_guest": 4}, "lowest_empty_orbital": {"eV": 3.27, "percent_on_the_guest": 7}}, "-2": {"is_settled": false, "nearest_atoms_Å": {"N": [1.94, 2.01, 2.06, 2.12]}, "guest_off_its_site_Å": 0.09, "largest_move_of_a_host_atom_Å": 0.59, "the_cell's_moment_μB": 0, "highest_filled_orbital": {"eV": 0.53, "percent_on_the_guest": 2}, "lowest_empty_orbital": {"eV": 5.76, "percent_on_the_guest": 0}}}}, "DD-RSH-CAM": {"moments_and_shares": "Hirshfeld's and Voronoi's, in our DFT code", "nearest_atoms_of_the_replaced_atom_Å": {"N": [1.85, 1.88, 1.93, 1.93]}, "by_charge": {"+4": {"is_settled": false, "nearest_atoms_Å": {"N": [1.93, 1.97, 1.99, 2.07, 2.1], "Al": [2.27, 2.37], "B": [2.36]}, "guest_off_its_site_Å": 1.46, "largest_move_of_a_host_atom_Å": 1.75, "the_cell's_moment_μB": 0, "highest_filled_orbital": {"eV": -0.04, "percent_on_the_guest": 2}, "lowest_empty_orbital": {"eV": 4.28, "percent_on_the_guest": 1}}, "+2": {"is_settled": false, "nearest_atoms_Å": {"N": [1.82, 1.88, 2.1, 2.16]}, "guest_off_its_site_Å": 0.32, "largest_move_of_a_host_atom_Å": 1.29, "the_cell's_moment_μB": 0, "highest_filled_orbital": {"eV": -0.04, "percent_on_the_guest": 5}, "lowest_empty_orbital": {"eV": 3.4, "percent_on_the_guest": 6}}, "+1": {"is_settled": false, "nearest_atoms_Å": {"N": [1.85, 1.92, 1.97, 1.99]}, "guest_off_its_site_Å": 0.23, "largest_move_of_a_host_atom_Å": 1.18, "the_cell's_moment_μB": 1, "moment_on_the_guest_μB": 0.03, "highest_filled_orbital": {"eV": 0.5, "percent_on_the_guest": 4}, "lowest_empty_orbital": {"eV": 4.44, "percent_on_the_guest": 8}}, "-2": {"is_settled": false, "nearest_atoms_Å": {"N": [1.94, 2.02, 2.07, 2.13]}, "guest_off_its_site_Å": 0.09, "largest_move_of_a_host_atom_Å": 0.61, "the_cell's_moment_μB": 0, "highest_filled_orbital": {"eV": 0.57, "percent_on_the_guest": 1}, "lowest_empty_orbital": {"eV": 6.67, "percent_on_the_guest": 1}}}}}, "structure": {"host": {"relaxed_in": "r²SCAN", "relaxed_by": "our DFT code", "cell": {"a": 9.766, "b": 6.092, "c": 7.183, "beta": 132.7}, "sites": [["Al", "2a", 0, 0, 0], ["Al", "2a", 0.0951, 0, 0.6771], ["Al", "2a", 0.5158, 0, 0.004], ["Al", "4b", 0.2637, 0.2519, 0.5113], ["Al", "4b", 0.3422, 0.2447, 0.1726], ["B", "2a", 0.5887, 0, 0.6741], ["N", "2a", 0.3234, 0, 0.0039], ["N", "2a", 0.4203, 0, 0.671], ["N", "2a", 0.7938, 0, 0.9766], ["N", "2a", 0.9055, 0, 0.6749], ["N", "4b", 0.0727, 0.2707, 0.5221], ["N", "4b", 0.1504, 0.2458, 0.1743]], "starting_structure": "an ordered model of a disordered alloy, made by putting other elements into a structure from the Materials Project or the Crystallography Open Database and relaxing it with the learned potential PET-OMat"}, "defect_in_r²SCAN": {"supercell_vectors_Å": [[9.766, 0.0, 0.005], [4.883, -9.137, 0.003], [-0.018, 0.0, -10.558]], "the_16_nearest_atoms_from_the_guest_by_charge_Å": {"+4, not settled": [["N", 1.51, 1.2, 0.31], ["N", -1.58, 0.88, -0.8], ["N", 1.27, -0.16, -1.55], ["N", -0.87, -0.61, 1.78], ["N", 1.57, 1.02, -1.03], ["Al", -1.79, 1.0, 1.02], ["B", 0.58, -1.01, 2.04], ["Al", 0.77, -2.08, -0.81], ["N", -1.11, -2.05, -0.85], ["N", 1.26, -1.98, 1.04], ["Al", -1.83, -0.61, -1.81], ["Al", -1.7, -2.14, 0.92], ["Al", 0.79, 2.53, 1.64], ["N", -1.04, 2.47, 1.76], ["Al", -1.59, 2.45, -1.78], ["Al", 0.73, -0.45, -3.46]], "+1, not settled": [["N", 0.88, -1.35, -0.91], ["N", -1.91, 0.17, 0.03], ["N", 1.01, 1.68, 0.07], ["N", 1.09, 1.03, 1.3], ["Al", 0.19, -2.77, -0.01], ["Al", -2.31, -1.33, -0.9], ["Al", -2.22, 0.24, 1.81], ["Al", 0.17, -1.3, -2.56], ["Al", -2.16, 1.73, -0.87], ["Al", 2.71, -1.3, -0.86], ["N", -1.7, -2.82, 0.03], ["Al", 2.72, 1.69, -0.76], ["Al", 0.19, 1.96, 2.64], ["Al", 2.83, 0.32, 1.71], ["N", -1.45, -1.35, 2.69], ["N", -1.66, -1.31, -2.62]], "-1, not settled": [["N", 0.72, -1.55, -0.83], ["N", -1.96, 0.01, 0.11], ["N", 0.53, 1.62, -1.08], ["N", 0.65, -0.15, 2.18], ["B", -0.11, 1.22, -2.34], ["Al", -2.35, 1.54, -0.78], ["Al", 0.05, -1.54, -2.49], ["Al", 0.05, -2.95, 0.08], ["Al", -2.44, -1.47, -0.82], ["Al", 2.39, 1.55, -0.87], ["Al", -2.38, 0.04, 1.85], ["Al", 2.53, -1.48, -0.81], ["N", 3.05, 0.07, 0.08], ["Al", 0.03, 3.1, 0.0], ["Al", 2.56, 0.01, 1.85], ["B", 0.0, -1.53, 2.77]], "-2, not settled": [["N", 0.71, -1.51, -0.98], ["N", -2.01, 0.05, -0.04], ["N", 0.6, -0.08, 1.96], ["N", 0.51, 1.67, -1.2], ["B", -0.12, 1.26, -2.46], ["Al", 0.04, -2.89, -0.05], ["Al", -2.38, 0.1, 1.72], ["B", 0.01, -1.37, 2.61], ["Al", -2.36, 1.58, -0.91], ["Al", 2.45, 0.06, 1.72], ["Al", -2.46, -1.42, -0.96], ["Al", 0.03, -1.49, -2.63], ["Al", 2.38, 1.59, -0.99], ["Al", 0.05, 1.58, 2.6], ["Al", 2.52, -1.42, -0.94], ["N", 3.04, 0.12, -0.05]]}}}, "notes": {"on all the methods": ["Charges from +4 to −2 were calculated, in a supercell of 96 atoms whose images lie 9.8 Å apart. There, at one mean-value k-point, away from Γ, VASP relaxed 253 defect structures with PBEsol, and then, with r²SCAN, the best at each charge that the defect held. A relaxation stops, often at its first step in the second functional, once it is predicted to gain under 4 meV more in the first or 8 meV in the second (16 after its first step), and that gain is counted. One that runs out of steps may have up to 50 meV left. The size correction (after Kumagai and Oba) uses a static permittivity of 8.9 to 9.6 by axis. Of the structures in PBEsol, 76 began from random distortions on the reported site, at charges of +4, +3, +2, +1, 0, −1 and −2, and 21 of these came to no usable end. Where PBEsol left other forms near the best there, the lowest few were relaxed in r²SCAN too. Last, six in PBEsol began from the best structure of a nearby charge. That stage, with its finds carried to nearby charges, lowered the first supercell's own state by 0.38 eV at −2. Each of three sites of Al had its own search through the charges. The numbers here are for the site Al5, on which the defect costs least in r²SCAN, to within 0.05 eV, at a charge of +1. Of the five sites that Al has, only three were calculated.", "The levels on the other sites are only for information, and are from r²SCAN's energies in the first supercell, counted from HSE06's valence-band top. On Al4 it costs 0.77 eV more in mid-gap, and has (+4/+3) at 0.54 eV; (+3/0) at 0.76 eV; (0/−1) unsettled at 1.22 eV; (−1/−2) at 2.27 eV. On Al3 it costs 0.92 eV more in mid-gap, and has (+4/−1) unsettled at 0.65 eV; (−1/−2) at 2.19 eV. So a lower state on another site may have been missed.", "Only the nearest neighbours are listed, so longer bonds may be left out.", "An element's sites are numbered in the order in which the structure lists them.", "Every value leaves out spin–orbit coupling, which in r²SCAN hardly changes the host's gap.", "The host was relaxed with its symmetry kept. On a coarser k-mesh that both codes took, VASP's gap with the supercell's PAW files differs from our DFT code's in HSE06 by −0.005 eV (−0.1%), and in DD-RSH-CAM by −0.019 eV (−0.3%).", "DD-RSH-CAM's share of exact exchange comes from the electronic permittivity in r²SCAN, and wasn't made self-consistent. Fitted to the screening in the random-phase approximation on r²SCAN's bands, its inverse range is 1.45 Å⁻¹.", "The search can still miss a lower structure. In 91 settled defects of a random sample, twelve further random starting structures at each charge that they held lowered the least energy at some Fermi level by over 0.1 eV in 11, in r²SCAN's first supercell. The median of those falls was 0.4 eV (17% of the gap), and the largest 1.9 eV. Counting unstable charges too, 27 of 424 states fell by over 0.1 eV. This record's values include no such further random structures.", "At a charge of −2, the stage with random starts replaced the search's earlier state, for a gain of under 0.5 eV. That earlier state didn't go on to any larger supercell or hybrid, where it could be the lower. ", "To scale any error here, 0.1 eV is 2% of this crystal's gap in HSE06. The tests and other runs of ours that the methods' notes cite mostly used earlier builds of the programs."], "on r²SCAN": ["Aligned by the mean electrostatic potential, HSE06's valence-band top lies 0.65 eV below r²SCAN's, and its conduction-band bottom 0.08 eV above r²SCAN's, whose gap is 4.35 eV with the supercell's settings. Unless it is said below, a deep level stays put while those edges move, so its depth changes by that edge's shift.", "With r²SCAN, VASP also relaxed the states that are stable or nearly so in a larger supercell, of 240 atoms whose images lie 14.4 Å apart, and corrected them likewise. That changed their energies by −0.18 eV at +4, +0.12 eV at +1, +0.13 eV at 0, +0.03 eV at −1 with the hole trapped and +0.05 eV at −2. The results include those changes, while the structures and the relaxation that follows a capture are the first cell's. Any other charge takes the change of the nearest one that was repeated without a trapped carrier. Counting from the valence-band top, the first cell alone gave (+1/−1) at 1.82 eV; (−1/−2) at 1.92 eV. Not all of that is settled.", "The level (+3/+2) isn't settled: at a charge of +3, no state was found that holds its electron, but with a calculated band mass of 0.45 free-electron masses that would be bound too tightly for a hydrogen-like model. The charge of +1 may not be stable at all, since the state at a charge of +2 may lie lower. At the level (−1/−2) the hole is localised on a single N (one with 2 Al, 1 B and 1 Li neighbours). Its energy is taken from the orbital that it empties, in the distorted cell with that orbital filled, since r²SCAN would spread it out, and moves with the valence-band top from r²SCAN to HSE06.", "At a charge of −2, it has 4 N at 1.94 to 2.12 Å, where Al had 4 N at 1.85 to 1.93 Å. At a charge of +1, with one unpaired electron and 84% of the atoms' spin on two N, it has 4 N at 1.85 to 1.98 Å, where Al had 4 N at 1.85 to 1.93 Å, and lies 0.3 Å off the site, and 2 N atoms have moved 1.1 to 1.2 Å off their sites, and two N have formed a bond of 1.39 Å. At a charge of +4, it has 5 N at 1.95 to 2.14 Å, 2 Al at 2.29 to 2.37 Å and 1 B at 2.35 Å, where Al had 4 N at 1.85 to 1.93 Å, and lies 1.5 Å off the site, and one N atom has moved 1.7 Å towards the defect's site, and two N have formed a bond of 1.33 Å. At a charge of −1 the defect has the localised hole. 69% of its orbital is on one N, with 7% on another N nearby. The first N's bond to B, of 1.56 Å, lengthens by 0.07 Å, its 2 bonds to Al, of 1.86 Å, lengthen by 0.08 Å, and its bond to Li, of 2.05 Å, lengthens by 0.23 Å.", "These energies put the crystal 135 meV per atom above its competing phases of other formulas, so it is taken as level with them, which narrows the chemical potentials' range or fixes them.", "The following capture's numbers are only for information, and aren't settled, since the energy of one of its two charges isn't. At a charge of +1 the defect can capture an electron from the conduction-band bottom, which frees 2.81 eV. The atoms then move, by 1.2 amu^½ Å in mass-weighted distance, and give 1.05 eV to phonons, so the emission peaks at 1.76 eV. Of that relaxation, 0.24 eV is the correction for the cell's size, mostly for the ions' polarisation beyond it. The motion and its forces are only those within the cell. By the forces that set off that motion, the phonons' mean energy is 107 meV, and so the Huang–Rhys factor is 9.8. That makes the band 0.79 eV wide at half its height in the cold, and 0.80 eV at 300 K. The two states' parabolas cross 0.73 eV up, which is the classical barrier to capture without light. Any error in HSE06's gap passes into these energies. This capture is at the level (+1/0), 2.27 eV above the valence-band top and 2.81 eV below the conduction-band bottom. That isn't among the levels above, since the state at a charge of 0 misses being stable by 0.50 eV where it comes nearest. In that state, it has 4 N at 1.85 to 1.96 Å, where Al had 4 N at 1.85 to 1.93 Å, and 2 N atoms have moved 1.0 to 1.1 Å off their sites, and two N have formed a bond of 1.58 Å.", "These further numbers aren't settled. States at a charge of +3 and +2 aren't counted, since this method can't put a further, loosely held hole on the same footing as the trapped first one. If they are counted, then by r²SCAN's own states, at +4, +3, +2, +1, 0, −1 and −2, without the trapped one, (+4/+3) lies 0.77 eV inside the valence band, (+3/+2) lies 0.20 eV above the valence-band top and (+2/+1) lies 0.85 eV above the valence-band top.", "The closed shell at a charge of 0 came out unstable beside a stable open one, from whose structure it may not have been started. So a lower form or spin of it may have been missed, and its energy and levels aren't settled. There is only a bound on the energy at a charge of +3 and +2, so the levels on either side aren't settled.", "These numbers aren't settled, and are only for information. The charges that came out stable are +4, +1, −1 and −2. With the Fermi level at the valence-band top, the formation energy came out at 5.99 eV or less at a charge of +3, 10.83 eV or less at +2 and 3.71 eV at 0. A bound isn't a run's energy, but that of the next charge with a weakly bound carrier added. Counted from the valence-band top, the runs put the level (+4/+1) at 0.09 eV and the level (+1/−1) at 1.77 eV.", "N₂ is taken as no richer than at 1000 K and 1 bar, and all else is at 0 K. With the Fermi level less than 1.62 eV below the conduction-band bottom its energy is below zero, so it would form until it had pushed the Fermi level back. No growth is in equilibrium with so unstable a crystal. ", "The size correction reaches 2.5 eV in the first supercell, so the energy at a charge of +4 is less sure. HSE06 often makes so wide a gap too narrow, by a few tenths of an eV or, in the widest, by over 2 eV, so levels may lie further from one edge or both than is given, and one just inside the true gap may be missed. The edges' error also passes into the formation energies of charged states, and of those with a shallow or localised carrier.", "The chemical potentials rest on energies at 0 K in r²SCAN, by our DFT code, of the elements, the host and any competing phases, each relaxed within its symmetry and searched for lower magnetic states in small cells. Those phases were picked from lists of known and predicted crystals by earlier calculations and learned potentials' estimates, so one may have been missed. Unmeasured cells that seem to be only the host with a little of the guest weren't counted.", "This Li has no valence electron left to give once the defect's charge is −2, so at +4 the further holes are on the host's atoms."], "on HSE06": ["Our DFT code then relaxed the perfect cell and eight of the defect's structures in HSE06, on the same lattice. The perfect cell's atoms moved by up to 0.01 Å, which gained 0.01 eV, and the defect's structures were given the same moves beforehand. The valence-band top and the gap of 5.04 eV are HSE06's by our DFT code for the crystal's own cell, whose atoms were relaxed likewise, but on a k-mesh and with its symmetry kept. That narrowed the gap by 0.04 eV.", "The study in r²SCAN has these doubts. The closed shell at a charge of 0 came out unstable beside a stable open one, from whose structure it may not have been started. So a lower form or spin of it may have been missed, and its energy and levels aren't settled. There is only a bound on the energy at a charge of +3 and +2, so the levels on either side aren't settled. The hybrid started only from its structures, so a level beside a charge of 0 isn't settled here either.", "At each structure's end our DFT code searched for a lower electronic state, with the net spin free. The atoms were held in that search, so it can miss a state that is lower only once they have moved. For the states that count it found none more than 0.03 eV lower.", "With r²SCAN, VASP also relaxed the states that are stable or nearly so in a larger supercell, of 240 atoms whose images lie 14.4 Å apart, and corrected them likewise. That changed their energies by −0.18 eV at +4, +0.12 eV at +1, +0.13 eV at 0, +0.03 eV at −1 and +0.05 eV at −2. HSE06 wasn't run in that cell, and its energies at those charges are given the same changes. Any other charge takes the change of the nearest one that was repeated without a trapped carrier. Where its own hole is spread and not trapped, that state takes the change of the one without it.", "As the Fermi level rises through the gap, the defect's charge seems to go from +2 to +1, then −2. (+2/+1) lies 0.82 eV above the valence-band top and 4.23 eV below the conduction-band bottom. (+1/−2) isn't settled, and came out 1.83 eV above the valence-band top and 3.21 eV below the conduction-band bottom. It takes more than one electron at once (negative U), and there the charge 0 lies 0.40 eV higher and −1 lies 0.22 eV higher.", "Counting from the valence-band top, the study from r²SCAN's energies, in HSE06's gap of 5.08 eV on r²SCAN's structure, has (+4/+1) unsettled at 0.09 eV; (+1/−1) at 1.77 eV; (−1/−2) at 1.94 eV. That study's energy at a charge of −1 isn't plain r²SCAN's, whose self-interaction tends to spread a carrier. The trapped hole's energy is taken from its orbital, as calculated in the same structure without that carrier. Not all of that study's levels are settled.", "At a charge of −2, it has 4 N at 1.94 to 2.12 Å, where Al had 4 N at 1.85 to 1.93 Å. At a charge of +1, with one unpaired electron and 75% of the atoms' spin on two N, it has 4 N at 1.85 to 1.98 Å, where Al had 4 N at 1.85 to 1.93 Å, and 2 N atoms have moved 1.2 Å off their sites, and two N have formed a bond of 1.39 Å. At a charge of +2, it has 4 N at 1.82 to 2.15 Å, where Al had 4 N at 1.85 to 1.93 Å, and lies 0.3 Å off the site, and 2 N atoms have moved 1.2 to 1.3 Å off their sites, and two N have formed a bond of 1.27 Å.", "At a charge of +4 it can rearrange, but the best such structure that was found misses being stable by 0.56 eV where it comes nearest: it has 5 N at 1.94 to 2.12 Å, 1 Al at 2.28 Å and 1 B at 2.35 Å, where Al had 4 N at 1.85 to 1.93 Å, and lies 1.5 Å off the site, and one N atom has moved 1.7 Å towards the defect's site, and two N have formed a bond of 1.31 Å.", "The defect's own relaxation in HSE06 gained 0.04 eV at +4, 0.05 eV at +2, 0.01 eV at +1, 0.02 eV at 0, 0.02 eV at −1 and 0.01 eV at −2. With self-interaction taken out, the study in r²SCAN traps a hole 1.94 eV from the valence-band top, at a charge of −1. Methods can differ by half an eV or more on such a carrier, even on one structure.", "The following capture's numbers are only for information, and aren't settled, since one of its two states isn't counted as stable. At a charge of +1 the defect can capture an electron from the conduction-band bottom, which frees 2.81 eV. The atoms then move, by 1.2 amu^½ Å in mass-weighted distance, and give 1.03 eV to phonons, so the emission peaks at 1.78 eV. Of that relaxation, 0.24 eV is the correction for the cell's size, mostly for the ions' polarisation beyond it. The motion and its forces are only those within the cell. By the forces that set off that motion, the phonons' mean energy is 106 meV, and so the Huang–Rhys factor is 9.8. That makes the band 0.78 eV wide at half its height in the cold, and 0.79 eV at 300 K. The two states' parabolas cross 0.77 eV up, which is the classical barrier to capture without light. Any error in HSE06's gap passes into these energies. This capture is at the level (+1/0), 2.23 eV above the valence-band top and 2.81 eV below the conduction-band bottom. That isn't among the levels above, since the state at a charge of 0 misses being stable by 0.40 eV where it comes nearest. In that state, it has 4 N at 1.85 to 1.96 Å, where Al had 4 N at 1.85 to 1.93 Å, and 2 N atoms have moved 1.0 to 1.1 Å off their sites, and two N have formed a bond of 1.56 Å.", "These further numbers aren't settled. A state at a charge of +3 isn't counted, since a carrier is held only weakly or loosely, and a distortion that wasn't calculated might trap it. If it is counted, then by HSE06's own states, at +4, +3, +2, +1, 0, −1 and −2, the uncounted state at a charge of +3 misses being stable by 0.08 eV.", "HSE06 often makes so wide a gap too narrow, by a few tenths of an eV or, in the widest, by over 2 eV, so levels may lie further from one edge or both than is given, and one just inside the true gap may be missed.", "The search can miss holes that are trapped on separate anions, and the hybrid was given a further start for them only where its notes say so, on one choice of atoms. So a state with several holes may lie lower than any here, by some tenths of an eV or more, which would move or add levels on the valence band's side.", "This Li has no valence electron left to give once the defect's charge is −2, so at +2 the further holes are on the host's atoms."], "on DD-RSH-CAM": ["Our DFT code then relaxed the perfect cell and eight of the defect's structures in DD-RSH-CAM, on the same lattice. The perfect cell's atoms hardly moved. The valence-band top and the gap of 5.89 eV are DD-RSH-CAM's by our DFT code for the crystal's own cell, whose atoms were relaxed likewise, but on a k-mesh and with its symmetry kept. That hardly changed the gap. DD-RSH-CAM's share of exact exchange falls from 100% at short range to 23% at long range, which is the inverse of the crystal's electronic permittivity, and is half way between at 0.3 Å.", "The study in r²SCAN has these doubts. The closed shell at a charge of 0 came out unstable beside a stable open one, from whose structure it may not have been started. So a lower form or spin of it may have been missed, and its energy and levels aren't settled. There is only a bound on the energy at a charge of +3 and +2, so the levels on either side aren't settled. The hybrid started only from its structures, so a level beside a charge of 0 isn't settled here either.", "At each structure's end our DFT code searched for a lower electronic state, with the net spin free. The atoms were held in that search, so it can miss a state that is lower only once they have moved. For the states that count it found none more than 0.03 eV lower.", "With r²SCAN, VASP also relaxed the states that are stable or nearly so in a larger supercell, of 240 atoms whose images lie 14.4 Å apart, and corrected them likewise. That changed their energies by −0.18 eV at +4, +0.12 eV at +1, +0.13 eV at 0, +0.03 eV at −1 and +0.05 eV at −2. DD-RSH-CAM wasn't run in that cell, and its energies at those charges are given the same changes. Any other charge takes the change of the nearest one that was repeated without a trapped carrier. Where its own hole is spread and not trapped, that state takes the change of the one without it.", "As the Fermi level rises through the gap, the defect's charge seems to go from +4 to +2, then +1, then −2. (+4/+2) isn't settled: at a charge of +3, no state was found that holds its electron, but with a calculated band mass of 0.45 free-electron masses that would be bound too tightly for a hydrogen-like model. Whatever that state's energy, the charges +4 and +2 cross 0.23 eV above the valence-band top and 5.66 eV below the conduction-band bottom. The charge of +2 may not be stable at all, since the state at a charge of +3 may lie lower. (+2/+1) lies 1.37 eV above the valence-band top and 4.53 eV below the conduction-band bottom. (+1/−2) isn't settled, and came out 2.46 eV above the valence-band top and 3.44 eV below the conduction-band bottom. It takes more than one electron at once (negative U), and there the charge 0 lies 0.43 eV higher and −1 lies 0.15 eV higher.", "Counting from the valence-band top, the study from r²SCAN's energies, in HSE06's gap of 5.1 eV, has (+4/+1) unsettled at 0.09 eV; (+1/−1) at 1.77 eV; (−1/−2) at 1.94 eV. That puts (+1/−1) 3.31 eV and (−1/−2) 3.14 eV below HSE06's conduction-band bottom. That study's energy at a charge of −1 isn't plain r²SCAN's, whose self-interaction tends to spread a carrier. The trapped hole's energy is taken from its orbital, as calculated in the same structure without that carrier. Not all of that study's levels are settled.", "At a charge of −2, it has 4 N at 1.94 to 2.13 Å, where Al had 4 N at 1.85 to 1.93 Å. At a charge of +1, with one unpaired electron and 78% of the atoms' spin on two N, it has 4 N at 1.85 to 1.99 Å, where Al had 4 N at 1.85 to 1.93 Å, and 2 N atoms have moved 1.2 Å off their sites, and two N have formed a bond of 1.38 Å. At a charge of +2, it has 4 N at 1.82 to 2.16 Å, where Al had 4 N at 1.85 to 1.93 Å, and lies 0.3 Å off the site, and 2 N atoms have moved 1.3 Å off their sites, and two N have formed a bond of 1.25 Å. At a charge of +4, it has 5 N at 1.93 to 2.10 Å and 1 Al at 2.27 Å, where Al had 4 N at 1.85 to 1.93 Å, and lies 1.5 Å off the site, and one N atom has moved 1.8 Å towards the defect's site, and two N have formed a bond of 1.29 Å.", "The defect's own relaxation in DD-RSH-CAM gained 0.09 eV at +4, 0.07 eV at +2, 0.02 eV at +1, 0.02 eV at 0, 0.04 eV at −1 and 0.02 eV at −2. With self-interaction taken out, the study in r²SCAN traps a hole 1.94 eV from the valence-band top, at a charge of −1. Methods can differ by half an eV or more on such a carrier, even on one structure.", "The following capture's numbers are only for information, and aren't settled, since one of its two states isn't counted as stable. At a charge of +1 the defect can capture an electron from the conduction-band bottom, which frees 3.01 eV. The atoms then move, by 1.2 amu^½ Å in mass-weighted distance, and give 1.08 eV to phonons, so the emission peaks at 1.93 eV. Of that relaxation, 0.25 eV is the correction for the cell's size, mostly for the ions' polarisation beyond it. The motion and its forces are only those within the cell. By the forces that set off that motion, the phonons' mean energy is 107 meV, and so the Huang–Rhys factor is 10. That makes the band 0.80 eV wide at half its height in the cold, and 0.81 eV at 300 K. The two states' parabolas cross 0.86 eV up, which is the classical barrier to capture without light. Any error in DD-RSH-CAM's gap passes into these energies. This capture is at the level (+1/0), 2.88 eV above the valence-band top and 3.01 eV below the conduction-band bottom. That isn't among the levels above, since the state at a charge of 0 misses being stable by 0.43 eV where it comes nearest. In that state, it has 4 N at 1.85 to 1.97 Å, where Al had 4 N at 1.85 to 1.93 Å, and 2 N atoms have moved 1.0 to 1.1 Å off their sites, and two N have formed a bond of 1.56 Å.", "These further numbers aren't settled. A state at a charge of +3 isn't counted, since a carrier is held only weakly or loosely, and a distortion that wasn't calculated might trap it. If it is counted, then by DD-RSH-CAM's own states, at +4, +3, +2, +1, 0, −1 and −2, (+4/+3) lies 0.08 eV inside the valence band, and (+3/+2) lies 0.55 eV above the valence-band top.", "The search can miss holes that are trapped on separate anions, and the hybrid was given a further start for them only where its notes say so, on one choice of atoms. So a state with several holes may lie lower than any here, by some tenths of an eV or more, which would move or add levels on the valence band's side.", "This Li has no valence electron left to give once the defect's charge is −2, so at +2 and +4 the further holes are on the host's atoms."]}, "run_times": ["HSE06 single point, with a search for lower states, in our DFT code, 2 runs (96 atoms): 156 to 209 s each on 8 vCPUs (AMD EPYC, Intel Xeon).", "HSE06 relaxation, with a search for lower states, in our DFT code, 9 runs (96 atoms): 151 to 1,964 s each on 8 vCPUs (AMD EPYC, Intel Xeon).", "HSE06 band edges of the host in our DFT code (16 atoms): 18 s on 16 vCPUs (AMD EPYC).", "HSE06 relaxation of the host's own cell in our DFT code (16 atoms): 50 s on 8 vCPUs (AMD EPYC).", "HSE06 band edges of the host in our DFT code (16 atoms): 128 s on 8 vCPUs (Intel Xeon).", "DD-RSH-CAM single point, with a search for lower states, in our DFT code, 2 runs (96 atoms): 208 to 243 s each on 8 vCPUs (AMD EPYC, Intel Xeon).", "DD-RSH-CAM relaxation, with a search for lower states, in our DFT code, 9 runs (96 atoms): 151 to 1,955 s each on 8 vCPUs (AMD EPYC, Intel Xeon).", "DD-RSH-CAM band edges of the host in our DFT code (16 atoms): 27 s on 16 vCPUs (AMD EPYC).", "DD-RSH-CAM relaxation of the host's own cell in our DFT code (16 atoms): 93 s on 8 vCPUs (AMD EPYC).", "DD-RSH-CAM band edges of the host in our DFT code (16 atoms): 83 s on 8 vCPUs (AMD EPYC).", "HSE06 single point of a reference in our DFT code, 2 runs (1 atoms): 12 to 15 s each on 8 vCPUs (AMD EPYC, Intel Xeon).", "r²SCAN single point, with a search for lower states, in our DFT code, 5 runs (96 atoms): 30 to 155 s each on 8 vCPUs (AMD EPYC, Intel Xeon).", "r²SCAN single point of a reference in our DFT code, 2 runs (1 atoms): 3 to 6 s each on 8 vCPUs (AMD EPYC, Intel Xeon)."]}